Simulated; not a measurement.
{"formula": "NpIr2", "space_group": "Fd-3m", "property": "relaxed structure and formation energy", "method": {"name": "r²SCAN", "program": "dft", "known_error": "On compounds of Pa to Cm in our tests, with or without rVV10, it missed over 50 measured formation enthalpies by 0.07 to 0.08 eV per atom and 147 volumes by 2.2% on average."}, "notes": ["A learned potential took the relaxation's first steps, and DFT finished it. No distortion of lower symmetry was looked for, except any that an order of spins or orbitals brings, so the crystal may be unstable against one.", "The values with spin–orbit coupling rest on a further run, with no atom moved and the spins started along c. All the others leave it out. With Pa to Cm we haven't tested the coupling's effect on the formation energy, which can differ much between functionals.", "The hull is built from a list of measured and predicted phases of these elements, in the same method. Most of those were relaxed by a learned potential and then loosely by DFT, which in a few left the potential's cell as it was.", "In our tests the cohesive energies of 22 transition metals missed by 0.4 eV per atom on average, and a compound carries its elements' errors in proportion.", "In our tests the cohesive energies of Th to Cm missed by up to 1 eV per atom.", "The states at the Fermi level are averaged over about 0.1 eV.", "The formation energy is relative to α-Np and fcc Ir.", "Our list of phases has no other structure of this formula, so none was compared.", "A partly filled 5f shell has several states in r²SCAN, and a calculation can end in one that is up to 0.1 eV per atom above the lowest, with another gap and another ranking of the magnetic orders. In our tests, r²SCAN's volumes for metals with moments on uranium, plutonium or americium ran from 6% too small to 15% too large.", "The moments on neptunium are the spins alone, without the orbital moment, which opposes the spin and is usually as large or larger. The real moments on neptunium, and their order, may be quite different, and in many such metals they vanish.", "Neptunium has no stable isotope, so this crystal is radioactive.", "DFT can miss strong correlation in the 5f bands of neptunium, so the real states at the Fermi level may be quite different.", "r²SCAN can give a metal moments that are too large, or that the real one lacks, and can choose the wrong order."], "values": {"formation_energy_eV_per_atom": -0.718, "energy_above_hull_meV_per_atom": 0, "cohesive_energy_eV_per_atom": 6.92, "band_gap_eV": 0.0, "states_at_fermi_level_per_eV_per_atom": 1.17, "unenhanced_sommerfeld_coefficient_mJ_per_K2_per_mol_of_atoms": 2.75, "density_g_per_cm3": 19.04, "volume_Å3_per_atom": 18.07, "magnetic_order": "ferromagnetic", "kind_of_order_is_decided_in_this_method": true, "net_moment_μB_per_formula_unit": 3.58, "formation_energy_with_spin_orbit_eV_per_atom": -0.726, "band_gap_with_spin_orbit_eV": 0.0, "states_at_fermi_level_with_spin_orbit_per_eV_per_atom": 1.25, "dimensions_of_bonding": 3, "is_polar": false, "nearest_neighbours_Å": {"Ir–Ir": 2.68, "Np–Ir": 3.14}, "neighbours": {"Np": "12 Ir at 3.14 Å and 4 Np at 3.28 Å", "Ir": "6 Ir at 2.68 Å and 6 Np at 3.14 Å [icosahedron]"}, "lowest_mixture_of_other_formulas": [{"formula": "NpIr3", "space_group": "R-3m", "share_of_atoms": 0.667, "formation_energy_eV_per_atom": -0.55, "structure_is_by_analogy": true}, {"formula": "NpIr", "space_group": "Cmcm", "share_of_atoms": 0.333, "formation_energy_eV_per_atom": -0.748, "structure_is_by_analogy": true}], "energy_above_that_mixture_meV_per_atom": -102}, "measured": ["Measured at an unlisted temperature: a = 7.509 Å (Aldred et al., Physical Review B 10, 1011, 1974; COD 1537626). The relaxed volume is 2.4% larger.", "The measured magnetic order is antiferromagnetic (quoted by Kim and Stewart, arXiv:1401.0043, 2014).", "The measured Sommerfeld coefficient is 230 mJ/K² per mole of formula units, in the normal state above the Néel temperature (quoted by Kim and Stewart, arXiv:1401.0043, 2014).", "A real order can be non-collinear, or repeat over a longer distance than any of the few arrangements that are calculated.", "Measured: Sommerfeld coefficient 76.7 mJ/(K² mol of atoms) (in the normal state above the Néel temperature).", "Measured: volume 17.64 Å³/atom (diffraction)."], "structure": {"origin_choice": 2, "cell": {"a": 7.569}, "sites": [["Np", "8a", 0.125, 0.125, 0.125], ["Ir", "16d", 0.5, 0.5, 0.5]], "relaxed_in": "r²SCAN", "before_relaxation": {"source": "a measured one from the Crystallography Open Database", "space_group": "Fd-3m", "origin_choice": 2, "cell": {"a": 7.509}, "sites": [["Np", "8a", 0.125, 0.125, 0.125], ["Ir", "16d", 0.5, 0.5, 0.5]]}}, "notes_on_the_results": {"notes": ["The relaxed crystal is itself among the listed phases, one from the Materials Project, and the Materials Project or the COD lists a sample in its space group."]}, "run_times": {"relaxation_and_ground_state": ["r²SCAN single point, 9 runs (spin-polarised): from 12 s (6 atoms, 5×5×5 k-mesh) to 46 s (6 atoms, 1,024 k-points) on 4 vCPUs (AMD EPYC), summing to 4.4 min.", "r²SCAN single point, 3 runs (spin-polarised): from 15 s (12 atoms, 216 k-points, light settings) to 42 s (24 atoms, 108 k-points, light settings) on 16 vCPUs (AMD EPYC), summing to 94 s.", "r²SCAN relaxation (6 atoms, 7×7×7 k-mesh, spin-polarised, 5 steps): 70 s on 4 vCPUs (AMD EPYC).", "r²SCAN relaxation (12 atoms, 512 k-points, spin-polarised, 4 steps): 83 s on 16 vCPUs (AMD EPYC).", "r²SCAN single point with band energies (6 atoms, 1,024 k-points, bands at 72 k-points, spin-polarised): 64 s on 4 vCPUs (AMD EPYC).", "r²SCAN single point with density of states (6 atoms, 6×6×6 k-mesh, 12×12×12 k-mesh for the density of states, spin-polarised): 26 s on 4 vCPUs (AMD EPYC).", "r²SCAN+SOC single point with density of states (6 atoms, 6×6×6 k-mesh, 12×12×12 k-mesh for the density of states): 67 s on 16 vCPUs (AMD EPYC).", "Together these used 93 vCPU-minutes."]}}